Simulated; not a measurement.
{"formula": "Ta4AlC2P", "space_group": "P-6m2", "property": "relaxed structure and formation energy", "method": {"name": "r²SCAN", "program": "dft", "known_error": "On alloys and other crystals with few anions or none in our tests, it missed measured formation enthalpies by 0.05 eV per atom and volumes by 1.5% on average. Its competing phases and elements may have used any of our builds. Put on one zero, their energies agreed within 0.13 meV per atom in nine of ten, but about one magnetic run in fifty ended in another state."}, "notes": ["A learned potential took the relaxation's first steps, and DFT finished it. No distortion of lower symmetry was looked for, except any that an order of spins or orbitals brings, so the crystal may be unstable against one.", "The values with spin–orbit coupling rest on a further run, with no atom moved. All the others leave it out.", "The hull is built from a list of measured and predicted phases of these elements, in the same method. Most of those were relaxed by a learned potential and then loosely by DFT, which in a few left the potential's cell as it was.", "In our tests the cohesive energies of 22 transition metals missed by 0.4 eV per atom on average, and a compound carries its elements' errors in proportion.", "The states at the Fermi level are averaged over about 0.1 eV.", "A label such as Ta1 counts that element's sites, in the structure's order.", "Our list of phases has no other structure of this formula, so none was compared."], "structure": {"cell": {"a": 3.193, "c": 12.629}, "sites": [["Ta", "2g", 0, 0, 0.3617], ["Ta", "2h", "1/3", "2/3", 0.1729], ["Al", "1a", 0, 0, 0], ["C", "2i", "2/3", "1/3", 0.2647], ["P", "1d", "1/3", "2/3", 0.5]], "relaxed_in": "r²SCAN", "before_relaxation": {"source": "a calculated one from the Open Quantum Materials Database", "space_group": "P-6m2", "cell": {"a": 3.203, "c": 12.695}, "sites": [["Ta", "2g", 0, 0, 0.3611], ["Ta", "2h", "1/3", "2/3", 0.1723], ["Al", "1a", 0, 0, 0], ["C", "2i", "2/3", "1/3", 0.264], ["P", "1d", "1/3", "2/3", 0.5]]}}, "values": {"formation_energy_eV_per_atom": -0.689, "energy_above_hull_meV_per_atom": 58, "cohesive_energy_eV_per_atom": 7.44, "band_gap_eV": 0.0, "states_at_fermi_level_per_eV_per_atom": 0.35, "unenhanced_sommerfeld_coefficient_mJ_per_K2_per_mol_of_atoms": 0.82, "density_g_per_cm3": 12.0, "volume_Å3_per_atom": 13.94, "magnetic_order": "none", "formation_energy_with_spin_orbit_eV_per_atom": -0.687, "band_gap_with_spin_orbit_eV": 0.0, "states_at_fermi_level_with_spin_orbit_per_eV_per_atom": 0.35, "dimensions_of_bonding": 3, "is_polar": false, "nearest_neighbours_Å": {"Ta–C": 2.18, "Ta–P": 2.54, "Ta–Al": 2.86}, "neighbours": {"Ta1": "3 C at 2.21 Å, 3 P at 2.54 Å and 10 Ta (3 at 3.01, 6 at 3.19 and 1 at 3.49 Å) [TaC₃P₃ octahedron, angles 78 to 94°]", "Ta2": "3 C at 2.18 Å, 3 Al at 2.86 Å and 9 Ta (3 at 3.01 and 6 at 3.19 Å)", "Al": "6 Ta at 2.86 Å and 6 Al at 3.19 Å [anticuboctahedron]", "C": "6 Ta (3 at 2.18 and 3 at 2.21 Å)", "P": "6 Ta at 2.54 Å"}, "lowest_mixture_of_other_formulas": [{"formula": "Ta3AlC2", "space_group": "P6_3/mmc", "share_of_atoms": 0.75, "formation_energy_eV_per_atom": -0.653, "structure_is_from": "the Materials Project"}, {"formula": "TaP", "space_group": "I4_1md", "share_of_atoms": 0.25, "formation_energy_eV_per_atom": -1.028, "structure_is_from": "the Materials Project"}], "energy_above_that_mixture_meV_per_atom": 58}, "notes_on_the_results": {"notes": ["Through its 3 C and 3 P, Ta1 shares a face with 1 Ta, edges with 9 Ta, and corners with 9 Ta (Ta–C/P–Ta 137 to 179°). Through its 3 C, Ta2 shares edges with 3 Ta, and corners with 9 Ta (Ta–C–Ta 94 to 179°). That count leaves out Al.", "The formation energy is relative to bcc Ta, fcc Al, graphite and black P (measured enthalpies usually start from red P or else from white P, which lies higher).", "No lower state came from starting with parallel spins."]}, "run_times": {"relaxation_and_ground_state": ["The learned potential PET-MAD, first guess at the structure, which DFT may not use (8 atoms): 13 s on 4 vCPUs (AMD EPYC).", "r²SCAN single point, 5 runs (8 atoms): from 7 s (98 k-points, spin-polarised) to 17 s (1,024 k-points) on 4 vCPUs (AMD EPYC), summing to 52 s.", "r²SCAN relaxation (8 atoms, 432 k-points, 5 steps): 14 s on 4 vCPUs (AMD EPYC).", "r²SCAN relaxation (8 atoms, 1,024 k-points, 4 steps): 12 s on 16 vCPUs (AMD EPYC).", "r²SCAN single point with band energies (8 atoms, 576 k-points, bands at 204 k-points): 18 s on 4 vCPUs (AMD EPYC).", "r²SCAN single point with density of states (8 atoms, 243 k-points, 1,944-point k-mesh for the density of states): 15 s on 4 vCPUs (AMD EPYC).", "r²SCAN+SOC single point with density of states (8 atoms, 243 k-points, 1,944-point k-mesh for the density of states): 13 s on 16 vCPUs (AMD EPYC).", "Together these used 14 vCPU-minutes."]}}